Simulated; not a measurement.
{"formula": "BaCd2P2", "space_group": "P-3m1", "property": "lattice thermal conductivity", "of": {"temperature_K": 300}, "method": {"name": "the phonons' Boltzmann equation with three-phonon, four-phonon and isotope scattering, and wave-like tunnelling between branches, on forces from r²SCAN+rVV10", "program": "The DFT code, phono3py 4.13 and FourPhonon 1.3, with our own scripts for the force constants", "known_error": "In our test of r²SCAN near 300 K on 44 crystals that are bonded in three dimensions, it lay typically 13% above single crystals' measured values and 50% above polycrystals', and one in ten was off by a factor of 2."}, "notes": ["The crystal is taken as perfectly ordered, and any mixing of its elements on one kind of site, as in a solid solution, would usually lower the conductivity, and greatly if their masses differ widely.", "The conductivity is a mean over directions, for the perfect lattice as it is at 0 K, whether or not that survives to this temperature.", "The force constants were fitted to the forces in 114 randomly displaced supercells, with Born charges found by perturbation theory with r²SCAN.", "The strongest bonds set the cubic forces' share, which says little of a loosely held atom.", "The carriers' medians are weighted by the heat that each mode carries, and that of the free path needn't be the product of the other two. These medians follow whichever modes still carry the heat, so more scattering can raise them.", "Branches are counted from the lowest at each wavevector.", "The phonons' mesh has 2,601 wavevectors, and a listed mode's share of the heat is that of all its equivalent wavevectors together. The modes nearest Γ also stand for the longer waves that the mesh misses, so their shares, and those of the lowest frequencies, depend on the mesh. The four-phonon rates are sampled at random, so the lifetime and share of a mode that is scattered mostly that way can be far off.", "Tunnelling between branches is in the conductivity, and is left out of the shares of the heat and of the medians.", "The grains' walls are taken to scatter every phonon. The values by axis within one grain include tunnelling.", "Wavevectors q are in the reciprocal axes of the conventional cell.", "The remaining notes are on the crystal's structure and ground state.", "The gap in r²SCAN+rVV10 is typically 20 to 30% too narrow, by our tests."], "values": {"conductivity_W_per_m_K": 5.6, "conductivity_by_axis_W_per_m_K": {"a": 6.0, "b": 6.0, "c": 4.7}, "isotopically_pure_conductivity_W_per_m_K": 5.8, "conductivity_in_100_nm_grains_W_per_m_K": 3.4, "conductivity_by_axis_within_one_100_nm_grain_W_per_m_K": {"a": 3.7, "b": 3.7, "c": 2.9}, "frequency_below_which_heat_is_carried_in_100_nm_grains_cm-1": {"50%": 65, "90%": 114}, "percent_of_heat_by_the_lowest_three_branches_in_100_nm_grains": 60, "lattice_thermal_diffusivity_mm2_per_s": 3.6, "isochoric_heat_capacity_MJ_per_m3_K": 1.55, "heat_carriers": {"median_free_path_nm": 51, "median_speed_km_per_s": 2.1, "median_lifetime_ps": 22, "percent_of_heat_capacity_that_carries_half_the_heat": 1.4}, "frequency_below_which_heat_is_carried_cm-1": {"50%": 56, "90%": 99}, "percent_of_heat_by_frequency_cm-1": {"0 to 20": 11, "20 to 40": 22, "40 to 60": 22, "60 to 80": 24, "80 to 100": 11, "100 to 120": 4, "120 to 140": 1, "over 140": 4}, "percent_of_heat_by_branch": {"1": 21, "2": 20, "3": 30, "4": 5, "5": 8, "6": 2, "7 to 15": 13}, "modes_that_carry_the_most_heat": [{"branch": 3, "at": "q = (1/17, 0, 0)", "equivalent_wavevectors": 6, "frequency_cm-1": 23, "speed_km_per_s": 4.4, "lifetime_ps": 85, "percent_of_heat": 4.2}, {"branch": 2, "at": "q = (1/17, 0, 0)", "equivalent_wavevectors": 6, "frequency_cm-1": 13, "speed_km_per_s": 2.6, "lifetime_ps": 190, "percent_of_heat": 3.1}, {"branch": 3, "at": "q = (0, 1/17, 1/9)", "equivalent_wavevectors": 6, "frequency_cm-1": 29, "speed_km_per_s": 4.1, "lifetime_ps": 56, "percent_of_heat": 2.0}, {"branch": 2, "at": "q = (1/17, 0, 1/9)", "equivalent_wavevectors": 6, "frequency_cm-1": 18, "speed_km_per_s": 2.4, "lifetime_ps": 140, "percent_of_heat": 1.8}, {"branch": 3, "at": "q = (0, 0, 1/9)", "equivalent_wavevectors": 2, "frequency_cm-1": 20, "speed_km_per_s": 4.1, "lifetime_ps": 110, "percent_of_heat": 1.7}, {"branch": 3, "at": "q = (1/17, 2/17, 1/9)", "equivalent_wavevectors": 12, "frequency_cm-1": 60, "speed_km_per_s": 3.7, "lifetime_ps": 40, "percent_of_heat": 1.7}, {"branch": 1, "at": "q = (1/17, 0, 0)", "equivalent_wavevectors": 6, "frequency_cm-1": 13, "speed_km_per_s": 2.5, "lifetime_ps": 100, "percent_of_heat": 1.6}, {"branch": 3, "at": "q = (2/17, 1/17, 0)", "equivalent_wavevectors": 12, "frequency_cm-1": 58, "speed_km_per_s": 3.7, "lifetime_ps": 36, "percent_of_heat": 1.6}], "heat_capacity_weighted_anharmonic_linewidth_percent_of_frequency": 1.2, "cubic_forces_at_classical_thermal_displacements_percent_of_harmonic": 22, "four_phonon_percent_of_heat_carrying_phonons_scattering": 17, "tunnelling_percent_of_conductivity": 1}, "structure": {"cell": {"a": 4.401, "c": 7.554}, "sites": [["Ba", "1a", 0, 0, 0], ["Cd", "2d", "1/3", "2/3", 0.3696], ["P", "2d", "1/3", "2/3", 0.7335]], "relaxed_in": "r²SCAN+rVV10", "starting_structure": "a calculated one from the Materials Project"}, "ground_state": {"method": "r²SCAN+rVV10", "program": "dft", "energy_above_hull_meV_per_atom": 0, "magnetic_order": "none"}, "notes_on_the_results": {"notes": ["The conductivity would be 27% higher without four-phonon scattering, and 2% lower in the relaxation-time approximation.", "Our own correction for the longest sound waves, which phono3py's mesh samples poorly, gives 9% of the conductivity.", "By the fitted force constants, the lowest optical mode at Γ is 70 cm⁻¹, moving the atoms mostly perpendicular to c, with 86% of its kinetic energy on Cd and 14% on P; and the lowest mode of the waves that double the cell, at A, is 41 cm⁻¹, moving the atoms mostly perpendicular to c, with 44% of its kinetic energy on Ba, 42% on Cd and 14% on P. A mode can be low because its atoms are heavy, so these shares needn't show which atom is held most loosely.", "A separate calculation of its harmonic spectrum, by frozen waves, found no imaginary mode at its own wavevectors."]}, "run_times": {"this_property": ["Drawing of randomly displaced supercells: 1 s on 4 vCPUs (AMD EPYC).", "r²SCAN+rVV10 single point, 74 runs: from 7 s (30 atoms, 2×2×2 k-mesh) to 21 s (30 atoms, 3×3×3 k-mesh) on 16 vCPUs (AMD EPYC), summing to 12 min.", "r²SCAN+rVV10 single point, 44 runs: from 9 s (20 atoms, 2×2×2 k-mesh) to 22 s (20 atoms, 16 k-points) on 4 vCPUs (AMD EPYC), summing to 11 min.", "r²SCAN DFPT permittivity and Born charges with their ground state (5 atoms, 196 k-points, 1,568-point k-mesh for the density and further k-points of its own for the field's response): 1.8 min on 4 vCPUs (AMD EPYC).", "phono3py and FourPhonon, phonon Boltzmann transport with three-phonon scattering and randomly sampled four-phonon processes, after a fit of force constants to given forces (5 atoms, 2,601 three-phonon q-points): 3.5 min on 16 vCPUs (AMD EPYC).", "Together these used 5.0 vCPU-hours."]}}